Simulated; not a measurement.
{"formula": "NiFe2(PO4)2", "space_group": "P2_1/c", "property": "magnetic ordering temperature, exchange couplings and magnons", "method": {"name": "r²SCAN+U (U = 2.4 eV on Ni and 2.5 eV on Fe) fit to collinear orders' energies, with a classical Monte Carlo", "program": "The DFT code and UppASD 6.0.2", "known_error": "On oxides and fluorides with a U it was mostly too low, and came within a quarter of the measured ordering temperature for 7 of 9 in our first test but only 1 of 11 in a second, where it gave 0.1 to 2 times the measured one, and it was far too high for a ferromagnetic iodide."}, "notes": ["These values belong to the calculated collinear order, which may well not be the real one, and another order would have others.", "The couplings are from the energies of collinear orders, with the relaxed crystal held. 23 runs were made, in cells of up to 52 atoms. The k-meshes have 16 to 36 points.", "The Curie–Weiss temperature is much rougher than an ordering temperature, and can have the wrong sign where couplings compete.", "A coupling's neighbours are the number of such pairs that an atom of its first site has, on average.", "With a U the couplings and magnons may still be too strong. Classical spins order too low, which can hide that in the temperature.", "The remaining notes are on the crystal's structure and ground state.", "In our tests on oxides, the gap in r²SCAN with a U missed measured ones by 0.5 eV on average, and was about as often too wide as too narrow.", "r²SCAN+U can choose the wrong magnetic order, or give one to a crystal that really has none."], "caution": "Some of these results are doubtful; see the notes after them.", "values": {"curie_temperature_K": null, "mean_field_temperature_K": null, "curie_weiss_temperature_K": -57, "model_keeps_the_order": null, "magnon_bandwidth_meV": null, "mean_spins_with_what_they_induce_μB": {"Ni": 2.0, "Fe": 4.0}, "chief_couplings": [{"pair": "Ni–Fe", "distance_Å": 3.36, "neighbours": 2, "spins": "half opposed", "J_meV": 0.46}, {"pair": "Ni–Fe", "distance_Å": 3.55, "neighbours": 2, "spins": "half opposed", "J_meV": -2.61}, {"pair": "Ni–Fe", "distance_Å": 5.5, "neighbours": 2, "spins": "half opposed", "J_meV": -0.34}, {"pair": "Ni–Fe", "distance_Å": 5.69, "neighbours": 2, "spins": "half opposed", "J_meV": -1.01}, {"pair": "Fe–Fe", "distance_Å": 3.75, "neighbours": 2, "spins": "opposed", "J_meV": -2.97}, {"pair": "Fe–Fe", "distance_Å": 4.02, "neighbours": 2, "spins": "opposed", "J_meV": -1.82}, {"pair": "Fe–Fe", "distance_Å": 4.71, "neighbours": 2, "spins": "parallel", "J_meV": -0.62}, {"pair": "Fe–Fe", "distance_Å": 5.4, "neighbours": 1, "spins": "opposed", "J_meV": -0.85}, {"pair": "Fe–Fe", "distance_Å": 5.51, "neighbours": 1, "spins": "opposed", "J_meV": -1.45}]}, "structure": {"cell": {"a": 6.035, "b": 4.713, "c": 10.406, "beta": 90.81}, "sites": [["Ni", "2a", 0, 0, 0], ["Fe", "4e", 0.2637, 0.0241, 0.718], ["P", "4e", 0.2375, 0.5746, 0.9027], ["O", "4e", 0.0272, 0.7264, 0.8413], ["O", "4e", 0.2202, 0.2485, 0.399], ["O", "4e", 0.2442, 0.6949, 0.0402], ["O", "4e", 0.4289, 0.6829, 0.8204]], "relaxed_in": "r²SCAN+U (U = 2.4 eV on Ni and 2.5 eV on Fe)", "starting_structure": "a calculated one from the Materials Project"}, "ground_state": {"method": "r²SCAN+U", "program": "dft", "energy_above_hull_meV_per_atom": 0, "magnetic_order": "ferrimagnetic", "kind_of_order_is_decided_in_this_method": false}, "notes_on_the_results": {"notes": ["They are fitted to E = −Σ J e·e over pairs of unit vectors, so a positive J favours parallel spins. There are 16 couplings, out to 5.8 Å, which take in those of longer bonds. Of the couplings, 7 are too small to tell from none, and taken as none. The fit misses the energies by 0.30 meV per spin, where those energies span 11 meV per spin. So large a misfit could hide weak couplings that matter, so the results are rough.", "All of one atom's couplings add up to: Ni 0.00, Fe +10.6 meV. In such a sum each counts as positive where it favours this order. In the model, parallel spins lie 10 meV per spin above this order, with the structure held.", "Cooled in UppASD, the model ends in a spiral or canted state, 0.60 meV per spin below this order. That gain is 14.5% of the cooled state's energy. In that state the Ni–Fe pairs at 3.55 Å that are parallel in this order have a mean cosine of −0.78, and the Ni–Fe pairs at 5.69 Å that are opposed in this order have a mean cosine of +0.69. The gain is under twice what the fit misses its own energies by, so it doesn't show which state is really lower.", "In a classical Monte Carlo (UppASD) the cooled state orders at 22 K, against 41 K in mean field. Since that state isn't the collinear order that was calculated, neither of its temperatures is given as a value. In a ferrimagnet the Curie–Weiss temperature describes only the susceptibility far above the transition, and says little about the transition itself.", "With the same couplings, quantum spins that all had one S would have mean-field and Curie–Weiss temperatures (S + 1)/S times as large as these classical ones. But the model's moments differ in size, and if the real spins do too, no such factor holds.", "The remaining notes are on the crystal's structure and ground state.", "The magnetic order is undecided, since the lowest states are too close to rank with confidence."]}, "run_times": {"this_property": ["r²SCAN+U single point, 23 runs (spin-polarised): from 11 s (26 atoms, 36 k-points) to 34 s (52 atoms, 18 k-points) on 16 vCPUs, summing to 7.7 min.", "UppASD, classical Heisenberg Monte Carlo temperature scan with the model's ground state (6 spins and 32 couplings per cell, supercells of some thousands of spins): 29 s on 16 vCPUs (AMD EPYC).", "Together these used 2.2 vCPU-hours."]}}